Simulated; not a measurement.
{"material": "Nb(110) on HfC(110) (rock salt structure)", "family": "metal films on conducting carbides and nitrides", "design": {"metal": "Nb(110)", "substrate": "HfC(110)"}, "interface": "Nb(110) on HfC(110) (rock salt structure)", "metal_structure": "bcc", "model": "A clean film on a clean face, at 0 K. It is strained to a common cell with at least six of its atoms to a layer, and never to a smaller one or a multiple of that, even where the two lattices match, so it usually meets the face at many different sites. The work of adhesion is the work to part them, or twice the metal's surface energy if that is less. The contact angle follows from it by the Young–Dupré equation.", "method": "r²SCAN+rVV10 with PAW at 450 eV, in the DFT code. The learned potential PET-MAD searched for the face's reconstruction and the film's placing, and DFT relaxed the lowest that it found, with the ceramic's lower half held and the film's outer layers rigid. There is no dipole correction. The ceramic's surface energy is that of the lowest reconstruction that PET-MAD found in short searches of the face's smallest cell and of larger ones, by r²SCAN+rVV10, with its own PAW datasets and a smooth cutoff centred on 390 eV. It was relaxed on the slab's top, and the underside's share was taken off, so that the value is for a slab with it on both faces. A longer search might lower it. Each material's crystal, the ceramic's surface energy, the metal's and an insulator's band edges were calculated once beforehand, and aren't among this design's timed runs. The crystals and edges are from the DFT code, and a surface energy whose method isn't given above is from the DFT code.", "check_against_measurements": {"summary": "The work of adhesion was compared with published wetting, mostly read at second hand (Samsonov 1980, Xiao 1996, Nicholas 1998, Frage 2002, and others). Nearly all is of liquid drops, whose works were divided by 0.78, the median ratio of the liquids' measured tensions to the calculated surface energies. Only six pairs on these crystals were scored, too few for a verdict. Changes between Ag, Cu, Co and Ni on TiN were 0.89 J/m² off, against 1.68 for predicting none. The one change of substrate was 2.7 J/m² off, against a single doubtful angle for Co on ZrN, so the least change is supported only for a change of metal. On TiN and TiC, Ag, Cu, Co and Sn came out 0.5 to 1.2 J/m² too high. Pairs that reacted in the laboratory or were disputed were left out, though some are allowed here, such as Co on TiC. The angle was not scored, and the height is unchecked. Those six are all on the rock salt structure. Two that were found later, Cu on Mo₂C and Ag on Ti₂SnC, were missed by 0.1 and 0.2 J/m². The second was calculated to wet fully, so its value is just twice silver's surface energy. The other structures are unchecked, as are films of Sb, Bi and compounds.", "properties": {"work of adhesion": {"bar": "missed, with an error in a change of 1.30 J/m² where at most 0.45 was allowed, on 4 independent changes where 8 were needed", "least_change_taken_as_resolved": "1.5 J/m²"}}}, "caution": "Some of these results are doubtful; see the notes after them.", "work_of_adhesion_J_per_m2": null, "work_to_part_J_per_m2": null, "work_to_part_before_sides_relax_J_per_m2": null, "work_to_part_by_PET_MAD_J_per_m2": null, "given_back_as_sides_relax_J_per_m2": null, "contact_angle_degrees": null, "metal_surface_energy_J_per_m2": 2.48, "ceramic_surface_energy_mean_of_both_faces_J_per_m2": 3.9, "first_layer_above_highest_ceramic_atom_angstrom": 1.34, "first_layer_to_nearest_ceramic_atom": {"Nb–C": {"least_angstrom": 2.2, "mean_angstrom": 2.51, "film_atoms": 6, "film_atoms_near_the_least": 5, "near_means_within_angstrom": 0.35}, "Nb–Hf": {"least_angstrom": 2.74, "mean_angstrom": 2.88, "film_atoms": 6, "film_atoms_near_the_least": 5, "near_means_within_angstrom": 0.35}}, "in_the_top_angstrom_of_a_cell_of_the_bare_face": "1 C and 1 Hf, for the reconstruction under the film", "area_angstrom2": 45.5, "film_principal_strains": [-0.0065, -0.0065], "angle_as_laid_between_film_shortest_in_plane_bond_and_face_shortest_repeat_degrees": 15.8, "k_mesh": [5, 3, 1], "structure_relaxed_by_PET_MAD": {"cell_angstrom": [[3.274, 4.63, 0.0], [-6.548, 4.63, 0.0], [0.0, 0.0, 26.829]], "elements": ["C", "C", "C", "Hf", "Hf", "Hf", "C", "C", "C", "Hf", "Hf", "Hf", "C", "C", "C", "Hf", "Hf", "Hf", "C", "C", "C", "Hf", "Hf", "Hf", "C", "C", "C", "Hf", "Hf", "Hf", "Nb", "Nb", "Nb", "Nb", "Nb", "Nb", "Nb", "Nb", "Nb", "Nb", "Nb", "Nb", "Nb", "Nb", "Nb", "Nb", "Nb", "Nb", "Nb", "Nb", "Nb", "Nb", "Nb", "Nb"], "positions_angstrom": [[-3.274, 6.945, 5.5], [0.0, 2.315, 5.5], [0.0, 6.945, 5.5], [-3.274, 4.631, 5.58], [-0.0, 0.001, 5.58], [-0.0, 4.631, 5.58], [-1.638, 4.631, 7.022], [-4.912, 4.631, 7.022], [1.637, 4.631, 7.022], [-1.637, 6.946, 7.056], [1.637, 2.316, 7.056], [-1.637, 2.316, 7.056], [-3.274, 6.945, 8.716], [-0.0, 2.315, 8.716], [-3.274, 2.315, 8.716], [-3.274, 4.63, 8.716], [0.0, 0.0, 8.716], [0.0, 4.63, 8.716], [-1.666, 4.596, 10.364], [-4.886, 4.663, 10.363], [1.636, 4.629, 10.334], [-1.638, 6.946, 10.381], [1.719, 2.322, 10.327], [-1.72, 2.309, 10.328], [-3.231, 7.028, 12.033], [-0.005, 2.315, 12.74], [-0.047, 6.862, 12.034], [-3.277, 4.632, 11.91], [0.005, 0.026, 11.802], [-0.01, 4.604, 11.802], [-1.642, 6.945, 13.573], [0.002, 9.259, 14.658], [-2.758, 10.024, 14.395], [-5.368, 10.956, 13.858], [-4.458, 7.575, 13.864], [-3.788, 13.132, 14.399], [-1.09, 5.45, 16.618], [0.567, 7.694, 16.638], [-2.194, 8.443, 16.616], [-4.914, 9.262, 16.53], [-0.578, 10.828, 16.637], [-3.278, 11.575, 16.604], [-1.643, 6.944, 18.999], [-0.006, 9.259, 18.999], [-2.735, 10.031, 18.999], [-5.463, 10.803, 18.999], [-4.372, 7.716, 18.999], [-3.826, 13.118, 18.999], [-1.098, 5.401, 21.33], [0.539, 7.716, 21.33], [-2.189, 8.488, 21.33], [-4.918, 9.259, 21.33], [-0.552, 10.803, 21.33], [-3.28, 11.574, 21.33]]}, "structure_relaxed_by_DFT": {"cell_angstrom": [[3.274, 4.63, 0.0], [-6.548, 4.63, 0.0], [0.0, 0.0, 26.829]], "elements": ["C", "C", "C", "Hf", "Hf", "Hf", "C", "C", "C", "Hf", "Hf", "Hf", "C", "C", "C", "Hf", "Hf", "Hf", "C", "C", "C", "Hf", "Hf", "Hf", "C", "C", "C", "Hf", "Hf", "Hf", "Nb", "Nb", "Nb", "Nb", "Nb", "Nb", "Nb", "Nb", "Nb", "Nb", "Nb", "Nb", "Nb", "Nb", "Nb", "Nb", "Nb", "Nb", "Nb", "Nb", "Nb", "Nb", "Nb", "Nb"], "positions_angstrom": [[-3.274, 6.945, 5.5], [0.0, 2.315, 5.5], [0.0, 6.945, 5.5], [-3.274, 4.631, 5.58], [-0.0, 0.001, 5.58], [-0.0, 4.631, 5.58], [-1.638, 4.631, 7.022], [-4.912, 4.631, 7.022], [1.637, 4.631, 7.022], [-1.637, 6.946, 7.056], [1.637, 2.316, 7.056], [-1.637, 2.316, 7.056], [-3.274, 6.945, 8.716], [0.0, 2.315, 8.716], [-3.274, 2.315, 8.716], [-3.274, 4.63, 8.716], [0.0, 0.0, 8.716], [0.0, 4.63, 8.716], [-1.656, 4.592, 10.351], [-4.893, 4.669, 10.351], [1.637, 4.631, 10.338], [-1.638, 6.946, 10.347], [1.721, 2.321, 10.308], [-1.722, 2.31, 10.307], [-3.227, 7.02, 12.008], [-0.0, 2.315, 12.779], [-0.048, 6.871, 12.009], [-3.275, 4.631, 11.897], [0.01, 0.032, 11.808], [-0.011, 4.6, 11.808], [-1.639, 6.947, 13.529], [0.002, 9.26, 14.633], [-2.726, 9.997, 14.404], [-5.332, 10.94, 13.86], [-4.489, 7.585, 13.864], [-3.819, 13.155, 14.404], [-1.078, 5.469, 16.561], [0.582, 7.713, 16.608], [-2.201, 8.421, 16.561], [-4.912, 9.261, 16.502], [-0.587, 10.807, 16.61], [-3.276, 11.577, 16.61], [-1.64, 6.945, 18.913], [-0.003, 9.26, 18.913], [-2.731, 10.032, 18.913], [-5.46, 10.804, 18.913], [-4.368, 7.717, 18.913], [-3.822, 13.119, 18.913], [-1.094, 5.402, 21.243], [0.543, 7.717, 21.243], [-2.186, 8.489, 21.243], [-4.914, 9.261, 21.243], [-0.548, 10.804, 21.243], [-3.277, 11.576, 21.243]]}, "notes_on_the_results": {"warnings": ["The ceramic's top, from which the height is taken, is at its highest C, and 0.85 Å above the bare face's. Of the atoms in its outer 1 Å, 1 of 3 C has risen by 0.85 Å. The rest have kept their heights within 0.1 Å.", "The film wasn't laid on the reconstruction whose surface energy is given, but on a costlier one. On the lower one its height, its structure and any barrier could differ a good deal."], "why_null": "Values of work_of_adhesion_J_per_m2, work_to_part_J_per_m2, work_to_part_before_sides_relax_J_per_m2, work_to_part_by_PET_MAD_J_per_m2, given_back_as_sides_relax_J_per_m2 and contact_angle_degrees that aren't known to be sound are left out."}, "run_times": ["search of a film's placings with PET-MAD (54 atoms): 29 s on 16 vCPUs (Intel Xeon).", "r²SCAN+rVV10 relaxation of a slab, 5 runs (24 to 54 atoms): 28 to 176 s each on 16 vCPUs (AMD EPYC, Intel Xeon)."]}